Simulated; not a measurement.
{"formula": "CsEuS2", "space_group": "R-3m", "property": "surface energy and work function", "of": {"face": "(1 0 -1 1)", "termination": "half a plane of Cs, with S at 0.82 Å beneath it as cut"}, "method": {"name": "r²SCAN+rVV10 on a slab", "program": "dft", "known_error": "In our r²SCAN tests on four faces of Fe and Ni, work functions were 0.25 to 1.0 eV too low, and Fe's mean surface energy matched measurement; other magnets' are untested."}, "notes": ["The slab was started in the crystal's magnetic order, and no other was tried at the face.", "Its f electrons can settle in other orbitals than the crystal's, which isn't checked directly. In our tests that moved a metal's surface energy by about 0.1 J/m², and made an oxide's far too high.", "The surface stress is rough: in our test on one face of a metal, it went from 0.8 to 1.9 N/m with the mesh and the thickness.", "The moments are sizes, for each element's outermost atoms, however deep those lie. Each is within a sphere whose radius is about 0.4 of its atom's shortest bond, so a change in that bond at the face changes the value by that alone.", "The cut leaves half of one plane on each side, and a face that ends in a whole plane can have very different values.", "The cut breaks 8.9 Cs–S (3.49 Å) and 5.9 Eu–S (2.83 Å) bonds per nm², for the two new faces together.", "The slab is bare and stoichiometric. A learned potential (PET-OMat) chose its cut and starting positions, from which r²SCAN+rVV10 relaxed it. A reconstruction may have been missed, and no other thickness was tried.", "The remaining notes are on the crystal's structure and ground state.", "r²SCAN can make the volume of a compound of divalent Eu 5% too small. It also binds trivalent Eu too weakly, by about 0.6 eV for each Eu atom beyond its usual error, in our test against measurement."], "caution": "The crystal's structure or ground state is in some doubt; see the notes after the results.", "values": {"surface_energy_J_per_m2": 0.57, "work_function_eV": 3.89, "tensile_surface_stress_averaged_over_directions_N_per_m": 0.4, "outer_atoms_move_out_from_slab_middle_A": {"Cs": 0.21}, "moment_within_spheres_of_topmost_atoms_μB": {"Eu": 6.33}, "their_moment_within_spheres_in_the_crystal_μB": {"Eu": 6.32}}, "structure": {"cell": {"a": 4.202, "c": 23.8}, "sites": [["Cs", "3a", 0, 0, 0], ["Eu", "3b", 0, 0, 0.5], ["S", "6c", 0, 0, 0.2277]], "relaxed_in": "r²SCAN+rVV10", "starting_structure": "a calculated one from the Materials Project", "slab": {"atoms": 24, "thickness_A": 10.8, "surface_cell": {"a": 8.3, "b": 8.4, "gamma": 75.3}}}, "ground_state": {"method": "r²SCAN+rVV10", "program": "dft", "energy_above_hull_meV_per_atom": 30, "magnetic_order": "ferromagnetic", "kind_of_order_is_decided_in_this_method": false}, "notes_on_the_results": {"notes": ["The remaining notes are on the crystal's structure and ground state.", "Its Eu has a moment of about 6 μB, which marks it as trivalent, or nearly so. The real trivalent ion has no moment in its ground state, since its orbital moment, which is left out here, cancels its spin. r²SCAN+rVV10 also puts its one empty majority-spin 4f level at or just above the Fermi level, which closes any real gap or makes it far too narrow.", "The magnetic order is undecided, since the lowest states are too close to rank with confidence.", "r²SCAN puts europium's filled 4f states too high, which often closes a gap, and then makes its magnetic order unreliable. In that functional the crystal's electrons nearly fill whole bands, so the real one may well be a semiconductor.", "r²SCAN+rVV10 can choose the wrong magnetic order in a metal."]}, "run_times": {"this_property": ["The learned potential PET-OMat, first guess at the structure, which DFT may not use (4 atoms): 8 s on 4 vCPUs (AMD EPYC).", "The learned potential PET-OMat, screening and relaxations of candidate slabs, 3 runs (at most 96 atoms): from 19 s (1 face) to 2.0 min (13 faces) on 16 vCPUs, summing to 3.1 min.", "r²SCAN+rVV10 relaxation in a fixed cell, 3 runs (spin-polarised, cell with vacuum): from 29 s (16 atoms, 45 k-points, 4 steps) to 1.9 min (24 atoms, 25 k-points, 5 steps) on 16 vCPUs (AMD EPYC), summing to 3.0 min.", "r²SCAN+rVV10 single point, 6 runs (spin-polarised): from 31 s (4 atoms, 1,638 k-points) to 2.0 min (24 atoms, 49 k-points, cell with vacuum) on 16 vCPUs (AMD EPYC), summing to 5.9 min.", "Together these used 3.2 vCPU-hours.", "These runs were for 3 cuts of its faces together."]}}